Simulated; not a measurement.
{"material": "amorphous SiO₂/largely crystalline HfO₂ with an oxide layer of Sc, at 3.6×10¹⁴ cations/cm²", "family": "thinner and thicker dipole layers between amorphous silica and largely crystalline hafnia", "design": {"dopant": "Sc", "codopant": null, "share": 50, "cations": 4}, "added_cations_1e14_per_cm2": {"Sc": 3.63}, "method": "Learned potentials made this structure. NEP89 quenched the two films, and PET-MAD relaxed them, and then, with every mass set to 25 u, melted the middle of the stack at 5000 K, held it at 3200 K for 4.5 ps, cooled it to 1400 K in 9 ps and then to 100 K, and relaxed it. r²SCAN at 500 eV (PAW, Γ point, dipole correction) then relaxed it for up to 12 steps, towards 0.12 eV/Å. Atoms tagged 0 stayed where the potentials put them, and those tagged 2 moved as one body. The undoped stacks' and crystalline oxides' values were calculated beforehand in the DFT code, with the same PAW files. A threshold shift is the vacuum step of a blank, which is the same stack with a layer of HfO₂, less this stack's. The blank's layer has as many cations as this one. What HSE06 adds to the blank is taken from a blank with eight. No cell was tested for whether bonds still join the silica to the hafnia.", "check_against_measurements": "At this dose the method failed its check. With La, Al and Y, mean shifts from the blank were 0.165 V off, where predicting no shift gives 0.166, though the three came out in the measured order. From the stack with no layer, which wasn't the check's zero, they were 0.05 V off. The measured values were interpolated or scaled from other doses, and the other elements and quantities are unchecked at this one. Measured with Sc alone, in other stacks: −0.05 V for a whole film of its oxide, with fixed charge taken out (Adachi et al., ECS Transactions 11(4), 157, 2007).", "limits": "There is no silicon channel, gate metal or fixed charge, and the layer was put at the interface by hand. The potentials have no explicit long-range electrostatics. PET-MAD's energies favour large dipoles more than r²SCAN's do, so it probably exaggerates differences between layers. The slab's free faces can set its gap. The melt's height is fixed by an assumed volume for each oxide, which the added thickness mostly repeats.", "note": "This is one small glass. Its step scatters from glass to glass by 0.6 to 1.2 V, depending on the layer, so only the mean of many is a prediction. A state's shares are as the DFT code divides it among the atoms, and another division would give other shares.", "zero_of_the_shifts": "The blank only adds HfO₂ to HfO₂, which should shift nothing, yet its vacuum step lies 0.21 ± 0.05 V from that of the stack with no layer, for an unknown cause. So the zero of these shifts is unsure by about that much, and those from the blank were mostly more negative than the measured ones. This layer's mean shift is negative from the blank and positive from the stack with no layer, so the calculation doesn't show which way it moves a threshold.", "threshold_shift_of_all_cells_V": {"mean": -0.007, "standard_error": 0.067, "cells": 128, "mean_from_the_stack_with_no_layer": 0.206}, "r2SCAN": {"vacuum_step_hafnia_less_silica_eV": -1.731, "slab_gap_eV": 3.823, "highest_filled_state_shares": {"O": 0.95, "Si": 0.0, "Hf": 0.02, "Sc": 0.02}, "lowest_empty_state_shares": {"O": 0.38, "Si": 0.0, "Hf": 0.54, "Sc": 0.08}, "threshold_shift_V": -0.056, "largest_force_left_eV_per_angstrom": 0.108, "dopants": {"Sc": {"effective_coordination_number": 4.65, "oxygen_bond_angstrom": 2.05, "share_of_its_oxygens_on_Si": 0.31, "share_of_its_oxygens_on_Hf": 0.81}}, "Si_O_Si_bridges": 43, "oxygens_on_one_Si": 10, "O_O_bonds": 0}, "structure_from_the_learned_potentials": {"cell_angstrom": [10.5, 10.5, 28.0], "elements": "O O O O O Si Si O Si Si Si Si O O O O O O Si O O O Si O Si Si O Si Si O O O O O O Si O O O O Si O O O O Si Si Si O O O Si Si Si O O O O O O O Si O O O Si O O Si Si O O Hf O O O Hf Hf O O O O Hf O O Hf O O Hf O Hf O O O Hf O O O O O Hf Hf O O O O O O O Hf O O O O O O O Hf Hf Hf Hf O O O O O Hf O O Hf Hf O O Hf Hf O O Hf Hf O Hf Hf O O Sc Sc O O O O O O Sc Sc", "tags": "0001110111010010110000111011001110100011000101001010110000100111100011111221121121211121112222111222211222222112111211222111222222121121121112211111111111", "positions_angstrom": [[0.65, 7.372, 8.804], [7.923, 1.244, 9.033], [8.606, 9.774, 6.02], [2.178, 2.894, 13.52], [3.131, 9.871, 10.444], [8.085, 6.609, 10.124], [7.054, 9.508, 6.462], [6.994, 6.616, 11.307], [8.162, 2.782, 9.35], [5.465, 6.946, 11.762], [3.577, 5.791, 7.395], [3.216, 9.755, 13.696], [9.646, 9.429, 8.327], [1.666, 3.479, 5.468], [8.991, 7.931, 10.305], [0.365, 2.667, 7.566], [0.457, 3.951, 11.975], [1.938, 6.512, 11.177], [6.63, 6.561, 7.198], [2.725, 1.775, 7.089], [2.504, 6.864, 6.796], [7.392, 6.573, 8.642], [8.012, 0.495, 13.683], [1.612, 1.471, 11.429], [7.152, 2.717, 12.002], [6.426, 0.661, 8.77], [5.573, 0.367, 10.154], [9.512, 4.06, 11.319], [10.016, 9.482, 6.759], [9.395, 3.806, 5.695], [9.533, 2.899, 10.18], [9.099, 5.388, 10.489], [5.232, 8.505, 11.354], [0.58, 0.2, 6.576], [7.788, 10.491, 16.657], [1.262, 1.297, 7.579], [8.175, 3.65, 8.008], [7.003, 2.709, 5.769], [6.952, 3.115, 10.42], [4.482, 5.99, 10.902], [0.353, 3.848, 6.419], [1.536, 0.612, 9.008], [5.041, 6.431, 7.486], [4.193, 0.079, 12.599], [3.737, 4.37, 6.649], [1.668, 7.097, 12.705], [5.783, 1.675, 6.078], [3.136, 2.977, 6.084], [8.382, 3.733, 12.467], [4.432, 2.27, 5.351], [1.965, 0.175, 14.199], [7.929, 3.869, 6.422], [3.0, 5.484, 10.475], [1.706, 0.124, 10.493], [6.676, 9.743, 8.035], [6.801, 7.912, 6.293], [5.627, 1.62, 7.712], [6.175, 0.134, 5.636], [2.575, 8.44, 12.955], [0.434, 5.36, 7.036], [0.163, 8.031, 6.343], [10.27, 8.553, 9.545], [0.556, 9.468, 10.656], [5.116, 9.479, 17.663], [0.1, 7.361, 13.043], [0.928, 6.899, 7.249], [2.892, 5.455, 8.826], [7.207, 5.324, 6.311], [4.59, 9.974, 11.126], [1.814, 3.033, 11.934], [2.81, 3.932, 11.013], [2.194, 5.921, 13.677], [5.357, 2.571, 14.781], [1.601, 0.198, 20.636], [10.345, 8.303, 22.646], [6.835, 1.299, 19.031], [8.738, 4.131, 15.695], [3.348, 1.615, 21.12], [6.683, 4.015, 18.935], [9.433, 7.855, 15.974], [6.849, 0.245, 22.591], [5.821, 2.912, 12.846], [10.346, 6.863, 21.123], [2.985, 3.914, 18.513], [0.024, 3.697, 14.98], [8.644, 0.69, 18.374], [5.096, 7.978, 20.833], [3.56, 6.529, 18.943], [5.006, 0.778, 18.334], [5.043, 1.479, 16.499], [5.097, 9.451, 22.221], [8.608, 5.45, 20.637], [3.347, 0.246, 22.592], [8.594, 7.976, 20.835], [0.87, 1.686, 14.874], [3.207, 1.397, 18.924], [1.786, 5.707, 16.527], [6.843, 8.304, 22.649], [5.097, 2.729, 20.829], [6.849, 5.494, 22.592], [5.097, 4.201, 22.22], [1.511, 2.288, 18.096], [7.042, 7.185, 18.871], [10.35, 5.494, 22.596], [3.347, 5.496, 22.594], [3.348, 8.306, 22.647], [8.608, 0.198, 20.637], [1.6, 5.448, 20.637], [10.349, 0.244, 22.594], [1.645, 5.575, 18.446], [5.207, 5.628, 17.071], [8.598, 2.727, 20.834], [9.416, 9.345, 18.158], [4.228, 9.433, 14.889], [6.752, 3.775, 15.386], [1.597, 7.976, 20.836], [9.43, 0.997, 14.384], [2.226, 4.528, 15.008], [3.346, 6.866, 21.122], [6.845, 6.865, 21.123], [1.598, 9.451, 22.222], [7.983, 5.805, 14.651], [6.253, 7.677, 16.003], [2.094, 2.682, 16.21], [5.102, 0.202, 20.636], [10.349, 3.054, 22.644], [8.598, 9.45, 22.222], [6.846, 3.055, 22.645], [1.6, 2.726, 20.832], [1.6, 4.2, 22.221], [8.639, 4.028, 18.792], [3.35, 3.054, 22.646], [6.627, 0.88, 14.463], [4.807, 4.683, 18.73], [6.846, 1.617, 21.121], [10.3, 1.59, 19.073], [0.359, 0.823, 16.656], [8.601, 4.2, 22.221], [5.939, 5.835, 15.091], [0.362, 3.986, 18.49], [8.887, 7.449, 17.926], [10.349, 1.613, 21.12], [5.098, 5.451, 20.635], [4.264, 4.316, 14.944], [8.954, 7.47, 14.042], [5.967, 9.759, 15.695], [10.444, 6.738, 18.949], [8.704, 5.372, 17.292], [8.62, 2.724, 17.285], [8.164, 9.377, 13.967], [5.418, 6.633, 13.35], [7.805, 1.203, 12.229], [9.505, 9.884, 15.948], [5.357, 7.53, 17.857]]}, "structure_after_r2SCAN": {"cell_angstrom": [10.5, 10.5, 28.0], "elements": "O O O O O Si Si O Si Si Si Si O O O O O O Si O O O Si O Si Si O Si Si O O O O O O Si O O O O Si O O O O Si Si Si O O O Si Si Si O O O O O O O Si O O O Si O O Si Si O O Hf O O O Hf Hf O O O O Hf O O Hf O O Hf O Hf O O O Hf O O O O O Hf Hf O O O O O O O Hf O O O O O O O Hf Hf Hf Hf O O O O O Hf O O Hf Hf O O Hf Hf O O Hf Hf O Hf Hf O O Sc Sc O O O O O O Sc Sc", "tags": "0001110111010010110000111011001110100011000101001010110000100111100011111221121121211121112222111222211222222112111211222111222222121121121112211111111111", "positions_angstrom": [[0.65, 7.372, 8.804], [7.923, 1.244, 9.033], [8.606, 9.774, 6.02], [2.382, 2.902, 13.466], [3.167, 9.845, 10.424], [8.158, 6.595, 10.087], [7.054, 9.508, 6.462], [7.105, 6.586, 11.301], [8.211, 2.776, 9.328], [5.568, 6.932, 11.7], [3.577, 5.791, 7.395], [3.338, 9.781, 13.702], [9.646, 9.429, 8.327], [1.666, 3.479, 5.468], [9.024, 7.94, 10.31], [0.365, 2.667, 7.566], [0.594, 3.939, 11.898], [2.112, 6.54, 11.143], [6.63, 6.561, 7.198], [2.725, 1.775, 7.089], [2.504, 6.864, 6.796], [7.392, 6.573, 8.642], [8.22, 0.589, 13.487], [1.711, 1.467, 11.415], [7.278, 2.803, 11.934], [6.426, 0.661, 8.77], [5.591, 0.382, 10.149], [9.651, 4.072, 11.234], [10.016, 9.482, 6.759], [9.395, 3.806, 5.695], [9.607, 2.891, 10.12], [9.223, 5.401, 10.407], [5.304, 8.483, 11.28], [0.58, 0.2, 6.576], [8.049, 10.55, 16.6], [1.262, 1.297, 7.579], [8.175, 3.65, 8.008], [7.003, 2.709, 5.769], [7.028, 3.209, 10.376], [4.623, 5.954, 10.826], [0.353, 3.848, 6.419], [1.536, 0.612, 9.008], [5.041, 6.431, 7.486], [4.285, 0.062, 12.564], [3.737, 4.37, 6.649], [1.859, 7.085, 12.672], [5.783, 1.675, 6.078], [3.136, 2.977, 6.084], [8.533, 3.782, 12.404], [4.432, 2.27, 5.351], [2.067, 0.188, 14.173], [7.929, 3.869, 6.422], [3.123, 5.468, 10.448], [1.753, 0.118, 10.482], [6.676, 9.743, 8.035], [6.801, 7.912, 6.293], [5.627, 1.62, 7.712], [6.175, 0.134, 5.636], [2.721, 8.435, 12.996], [0.434, 5.36, 7.036], [0.163, 8.031, 6.343], [10.294, 8.567, 9.542], [0.592, 9.471, 10.652], [5.556, 9.547, 17.648], [0.284, 7.308, 12.952], [0.928, 6.899, 7.249], [2.892, 5.455, 8.826], [7.207, 5.324, 6.311], [4.634, 9.947, 11.095], [1.956, 3.027, 11.897], [2.951, 3.918, 10.975], [2.408, 5.888, 13.599], [5.678, 2.624, 14.765], [2.319, 0.39, 20.515], [11.064, 8.495, 22.525], [7.574, 1.456, 18.915], [9.083, 4.254, 15.597], [4.067, 1.806, 20.998], [7.398, 4.146, 18.897], [9.66, 7.888, 15.782], [7.568, 0.436, 22.47], [5.98, 3.001, 12.818], [11.065, 7.055, 21.001], [3.638, 4.138, 18.438], [0.374, 3.808, 14.922], [9.365, 0.818, 18.108], [5.815, 8.169, 20.711], [4.233, 6.723, 18.833], [5.752, 0.852, 18.282], [5.474, 1.505, 16.446], [5.816, 9.642, 22.1], [9.327, 5.641, 20.515], [4.066, 0.437, 22.471], [9.313, 8.167, 20.713], [1.034, 1.737, 14.848], [4.006, 1.641, 18.875], [2.316, 5.824, 16.421], [7.562, 8.495, 22.528], [5.816, 2.921, 20.708], [7.567, 5.686, 22.47], [5.816, 4.392, 22.098], [2.274, 2.61, 18.196], [7.655, 7.312, 18.749], [11.069, 5.686, 22.475], [4.066, 5.687, 22.473], [4.067, 8.497, 22.526], [9.327, 0.389, 20.515], [2.318, 5.639, 20.516], [11.068, 0.435, 22.473], [2.31, 5.854, 18.338], [5.856, 5.664, 17.024], [9.316, 2.918, 20.713], [9.887, 9.417, 17.967], [4.365, 9.547, 14.902], [7.116, 3.775, 15.322], [2.315, 8.168, 20.714], [9.605, 1.179, 14.156], [2.532, 4.536, 14.945], [4.064, 7.057, 21.0], [7.564, 7.056, 21.001], [2.316, 9.642, 22.1], [8.214, 5.866, 14.54], [6.465, 7.782, 15.799], [2.362, 2.659, 16.223], [5.821, 0.394, 20.515], [11.068, 3.245, 22.522], [9.316, 9.641, 22.1], [7.564, 3.246, 22.524], [2.319, 2.918, 20.711], [2.318, 4.391, 22.1], [9.369, 4.12, 18.69], [4.068, 3.246, 22.524], [6.842, 0.887, 14.315], [5.534, 4.761, 18.687], [7.565, 1.808, 20.999], [10.998, 1.809, 18.923], [0.307, 0.795, 16.448], [9.319, 4.391, 22.1], [6.212, 5.886, 14.985], [1.03, 4.248, 18.495], [9.468, 7.525, 17.8], [11.067, 1.805, 20.998], [5.817, 5.642, 20.514], [4.569, 4.353, 14.958], [9.125, 7.514, 13.861], [6.152, 9.858, 15.617], [11.126, 6.969, 18.813], [9.311, 5.475, 17.181], [9.189, 2.883, 17.154], [8.471, 9.478, 13.758], [5.525, 6.652, 13.29], [7.918, 1.274, 12.05], [9.613, 9.904, 15.651], [5.906, 7.623, 17.765]]}, "run_times": ["melt and quench of 2 cells with the learned potential PET-MAD, 64 runs (154 atoms): 1,883 to 4,346 s each on 4 vCPUs (AMD EPYC, Intel Xeon).", "r²SCAN relaxation, 128 runs (154 atoms): 101 to 874 s each on 16 vCPUs (AMD EPYC, Intel Xeon).", "HSE06 single point, 4 runs (154 atoms): 328 to 434 s each on 16 vCPUs (AMD EPYC)."]}